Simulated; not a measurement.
{"molecule": "ScHCl2", "what": "How dichlorohydridoscandium ionises, takes up an electron and breaks into ions, in the gas", "formula": "HCl2Sc", "about": "Each species is calculated as one molecule in vacuum, in its lowest form found. Molecules are chosen to fill series, and some have never been made.", "series": ["The ions of MHCl2, in the gas", "The ions of ScCl2X, in the gas", "The ions of ScHX2, in the gas", "The ions of ScH₃₋ₙClₙ, in the gas", "Ions by the loss of H from MHCl2, in the gas", "Ions by the loss of X from ScCl2X, in the gas", "Ions by the loss of H from ScHX2, in the gas", "Ions by the loss of Cl from MHCl2, in the gas", "Ions by the loss of Cl from ScCl2X, in the gas", "Ions by the loss of X from ScHX2, in the gas"], "method": {"program": "PySCF 2.15.1, with density fitting. Our own code converges most of its orbitals, by direct minimisation, moves the atoms, and does some of its sums in a faster order.", "structures": "Relaxed in ωB97X-D3(BJ) and def2-TZVP (def2-SVP on C and H past 12 atoms), with core potentials beyond Kr, and with diffuse s and p functions for an anion. Differences of its forces gave the harmonic vibrations. Hirshfeld's charges and spins rest on spherical, spin-restricted Hartree–Fock atoms in their ground configurations, with fractional fillings.", "search": "A neutral's shapes, conformers and spins were searched with the learned potential OrbMol-v2, and then with DFT. Each ion was relaxed in its likely spins, first in def2-SVP, from the neutral's structure, from forms that the potential proposed and, with up to 8 atoms, from stretched and bent ones. It's the lowest form that any start reached, even if its bonds changed. Other isomers weren't searched for, and may lie lower.", "energies": "Differences of single points on those structures, with all electrons and scalar relativity (X2C), in x2c-TZVPPall with diffuse s, p and d functions (on H, x2c-TZVPall with a diffuse s). Each electronic state is the lowest found in ωB97X-D3(BJ), and the other methods start from it. Open shells are unrestricted, and so is a singlet where that was found to lower it. The main method is ωB97M-V, whose VV10 term is added after convergence, and B2GP-PLYP is a double hybrid. Each species has the spin that is lowest in ωB97M-V, unless all three other functionals put another lower. PBE0, and r²SCAN more so, tend to spread a hole or an extra electron too widely, which makes such ions too stable. An anion counts only if it holds its electron, in ωB97M-V and at its own structure, since the energy of one that doesn't depends on the basis.", "CCSD(T)": "On BHandHLYP's determinant of the same state, in x2c-QZVPPall with diffuse s to f functions (on H, x2c-TZVPPall with diffuse s and p). The empty orbitals are cut to the natural ones with fillings over about 10⁻⁴, and MP2 adds the rest. The valence is correlated, with the outer core of groups 1 to 12 and the filled d shell of groups 13 and 14. It isn't extrapolated to a complete basis.", "shared_terms": "Every method's value includes the same spin–orbit shift, from two-component X2C with Boettger's screening, in a split-valence basis, with 30% exact and 70% non-collinear Slater exchange, whose spin part is scaled where a transition metal's spin would otherwise change. In tests that scaling itself lowered a state by up to 0.14 eV (2% of an ionisation energy), and which states had it isn't recorded. The shift can also miss much of a degenerate level's lowering, which matters most in small radicals of heavy metals. Adiabatic values and thresholds are for 0 K, with the same unscaled zero-point energies. Vertical ones have none. An affinity is positive where the anion lies below the neutral.", "neutrals_whose_search_was_refined_in_PBE0-D3(BJ)_in_dft": ["ScHCl2", "ScCl2"]}, "checks_against_measurements": ["On 24 measured vertical ionisation energies of transition metals' compounds (d⁰ and d¹⁰ halides and oxides, metallocenes and two carbonyls), ωB97M-V is off by a mean of 0.22 eV (2.3%), which passes the limit of 5% that was set beforehand, as do its trends. It had no case like this one, so this counts as unchecked.", "On 23 measured adiabatic ionisation energies of transition metals' compounds (small oxides, carbonyls, Cp compounds and three monofluorides), ωB97M-V is off by a mean of 0.22 eV (2.9%), which passes the limit of 5% that was set beforehand, as do its trends. It had no case like this one, so this counts as unchecked.", "On 36 measured adiabatic electron affinities of transition metals' compounds (mostly oxides and carbonyls, with only two halides), ωB97M-V is off by a mean of 0.20 eV (9.8%), which passes the limit of 12% that was set beforehand, as do its trends. It had no case like this one, so this counts as unchecked.", "On 14 measured vertical detachment energies (two thirds of them of metal halides' closed-shell anions), ωB97M-V is off by a mean of 0.13 eV (2.7%), but that is too few to judge. It gave no value for 1 more. Its mean signed error is -2.0%, and its largest is 0.22 eV. Its differences between related molecules are 17% off, and 5 of the 5 that are clearly not zero have the right sign. The other methods' mean errors are PBE0-D3(BJ) 11.1% on 14, r²SCAN-D4 15.0% on 14, B2GP-PLYP-D3(BJ) 5.4% on 14, CCSD(T) 1.2% on 14.", "On 16 measured thresholds of dissociative ionisation (of halomethanes, three hydrides and three carbonyls), ωB97M-V is off by a mean of 0.25 eV (2.1%), which passes the limit of 3% that was set beforehand, as do its trends. It had no case like this one, so this counts as unchecked.", "Vertical affinities and the other thresholds have no check of their own."], "check_of_the_search": "120 of these molecules, of up to 25 atoms, were drawn at random and calculated again from other starts, with twice the search. Of 63 main-group ones, 59 kept their ionisation energies and adiabatic affinity within 0.05 eV (about 0.5% of an ionisation energy), and in 1 a value changed by over 0.2 eV or only one search found the ion. Of 57 with a transition metal, 54 kept their ionisation energies and adiabatic affinity within 0.05 eV (about 0.5% of an ionisation energy), and in none a value changed by over 0.2 eV or only one search found the ion.", "check_in_a_second_code": "Psi4 1.11 repeated ωB97M-V's single points for 56 small molecules drawn at random, from its own first guess and with no search for the electronic state. Of 99 adiabatic ionisation energies and affinities, 88 agree within 0.02 eV (about 0.2% of an ionisation energy, or 1% of an affinity), and 9 differ by over 0.1 eV. In 8 of those Psi4's total energies are the higher, as they would be if it stopped in a higher state. The median difference is 0.3 meV. ", "doubts": ["Some of these results are doubtful; see the notes after them."], "ionisation": {"vertical_ionisation_energy": {"eV": {"ωB97M-V": 10.92, "PBE0-D3(BJ)": 10.57, "r²SCAN-D4": 10.37, "B2GP-PLYP-D3(BJ)": 10.66, "CCSD(T)": 10.77}, "agreement": "They agree on its sign, and span 0.55 eV (5% of ωB97M-V's).", "of_which_eV": {"spin–orbit": 0.0}}, "adiabatic_ionisation_energy": {"the_ion_is": "rearranged", "eV": {"ωB97M-V": 9.12, "PBE0-D3(BJ)": 9.09, "r²SCAN-D4": 9.17, "B2GP-PLYP-D3(BJ)": 9.3, "CCSD(T)": 9.44}, "agreement": "They agree on its sign, and span 0.35 eV (4% of ωB97M-V's).", "of_which_eV": {"zero-point": 0.07, "spin–orbit": 0.0}}, "the_ion's_relaxation_from_the_neutral's_structure_in_ωB97M-V_eV": -1.87, "the_orbital_that_is_emptied_in_ωB97M-V": {"percent_on": {"H 1s": 65, "Sc 3d": 13, "Sc 4s": 9, "Cl 3p": 7, "beyond the free atoms' filled and partly filled shells": 6}, "rms_radius_Å": 1.3, "without_that_electron_it_is_a": "doublet"}, "notes": ["ScHCl2⁺ has 1 stretched or broken Sc–H bond (2.95 Å) and 1 new Cl–H contact at a bonding distance (1.29 Å).", "A spectrum is unlikely to show the adiabatic value, since that form is so unlike the neutral, and a barrier may lie between them.", "In the search's def2-SVP, the lowest form with the neutral's bonds is a doublet 1.1 eV higher, which may not be a minimum."]}, "attachment": {"vertical_electron_affinity": {"eV": {"ωB97M-V": 1.3, "PBE0-D3(BJ)": 1.34, "r²SCAN-D4": 1.35, "B2GP-PLYP-D3(BJ)": 1.23, "CCSD(T)": 1.22}, "agreement": "They agree on its sign, and span 0.13 eV (10% of ωB97M-V's).", "of_which_eV": {"spin–orbit": 0.0}}, "adiabatic_electron_affinity": {"eV": {"ωB97M-V": 1.58, "PBE0-D3(BJ)": 1.55, "r²SCAN-D4": 1.56, "B2GP-PLYP-D3(BJ)": 1.47, "CCSD(T)": 1.43}, "agreement": "They agree on its sign, and span 0.15 eV (9% of ωB97M-V's).", "of_which_eV": {"zero-point": 0.04, "spin–orbit": 0.0}}, "anion's_vertical_detachment_energy": {"eV": {"ωB97M-V": 1.83, "PBE0-D3(BJ)": 1.82, "r²SCAN-D4": 1.79, "B2GP-PLYP-D3(BJ)": 1.72, "CCSD(T)": 1.69}, "agreement": "They agree on its sign, and span 0.14 eV (8% of ωB97M-V's).", "of_which_eV": {"spin–orbit": 0.0}}, "the_ion's_relaxation_from_the_neutral's_structure_in_ωB97M-V_eV": -0.25, "the_extra_electron's_orbital_in_the_relaxed_anion_in_ωB97M-V": {"percent_on": {"Sc 3d": 60, "Sc 4s": 23, "beyond the free atoms' filled and partly filled shells": 17}, "rms_radius_Å": 1.6, "without_that_electron_it_is_a": "singlet"}}, "breaking": {"a_threshold_is": "The least energy that an electron has to bring, for two parts at rest in their lowest forms. An ion can appear later than that, since no barrier or rate of breaking is calculated, and attachment happens only at the molecule's resonances, which aren't calculated either. A negative threshold means that the step gives out energy. To break a bond into neutrals or an ion pair, an electron usually has to excite the molecule first, which can take several eV more than the energy given. Only the breaks that are listed were calculated, and another, such as one within a ligand or the loss of H2 or HX, may need less.", "breaks": [{"parts": [{"species": "ScCl2", "name": "scandium dichloride", "spins": {"ScCl2": "doublet", "ScCl2⁺": "singlet", "ScCl2⁻": "singlet"}, "in_ωB97M-V_eV": {"adiabatic ionisation energy": 7.17, "adiabatic electron affinity": 1.57}}, {"species": "H", "name": "hydrogen atom", "spins": {"H": "doublet", "H⁺": "singlet", "H⁻": "singlet"}, "in_ωB97M-V_eV": {"adiabatic ionisation energy": 13.45, "adiabatic electron affinity": 0.76}}], "thresholds": [{"bond dissociation energy at 0 K": "ScHCl2 → ScCl2 + H", "eV": {"ωB97M-V": 2.97, "PBE0-D3(BJ)": 2.94, "r²SCAN-D4": 2.98, "B2GP-PLYP-D3(BJ)": 3.04, "CCSD(T)": 3.27}, "agreement": "They agree on its sign, and span 0.33 eV (11% of ωB97M-V's).", "of_which_eV": {"zero-point": -0.15, "spin–orbit": 0.0}}, {"dissociative ionisation": "e⁻ + ScHCl2 → ScCl2⁺ + H + 2 e⁻", "eV": {"ωB97M-V": 10.14, "PBE0-D3(BJ)": 9.95, "r²SCAN-D4": 9.91, "B2GP-PLYP-D3(BJ)": 10.06, "CCSD(T)": 10.19}, "agreement": "They agree on its sign, and span 0.28 eV (3% of ωB97M-V's).", "of_which_eV": {"zero-point": -0.13, "spin–orbit": 0.0}, "dissociation_energy_of_ScHCl2⁺_into_these_in_ωB97M-V_eV": 1.02}, {"dissociative ionisation": "e⁻ + ScHCl2 → ScCl2 + H⁺ + 2 e⁻", "eV": {"ωB97M-V": 16.42, "PBE0-D3(BJ)": 16.58, "r²SCAN-D4": 16.58, "B2GP-PLYP-D3(BJ)": 16.62, "CCSD(T)": 16.87}, "agreement": "They agree on its sign, and span 0.45 eV (3% of ωB97M-V's).", "of_which_eV": {"zero-point": -0.15, "spin–orbit": 0.0}, "dissociation_energy_of_ScHCl2⁺_into_these_in_ωB97M-V_eV": 7.3}, {"dissociative attachment": "e⁻ + ScHCl2 → ScCl2⁻ + H", "eV": {"ωB97M-V": 1.4, "PBE0-D3(BJ)": 1.44, "r²SCAN-D4": 1.54, "B2GP-PLYP-D3(BJ)": 1.42, "CCSD(T)": 1.51}, "agreement": "They agree on its sign, and span 0.14 eV (10% of ωB97M-V's).", "of_which_eV": {"zero-point": -0.16, "spin–orbit": 0.0}, "dissociation_energy_of_ScHCl2⁻_into_these_in_ωB97M-V_eV": 2.98}, {"dissociative attachment": "e⁻ + ScHCl2 → ScCl2 + H⁻", "eV": {"ωB97M-V": 2.21, "PBE0-D3(BJ)": 2.36, "r²SCAN-D4": 2.3, "B2GP-PLYP-D3(BJ)": 2.54, "CCSD(T)": 2.54}, "agreement": "They agree on its sign, and span 0.33 eV (15% of ωB97M-V's).", "of_which_eV": {"zero-point": -0.15, "spin–orbit": 0.0}, "dissociation_energy_of_ScHCl2⁻_into_these_in_ωB97M-V_eV": 3.79}, {"ion pair": "e⁻ + ScHCl2 → ScCl2⁺ + H⁻ + e⁻", "eV": {"ωB97M-V": 9.38, "PBE0-D3(BJ)": 9.37, "r²SCAN-D4": 9.23, "B2GP-PLYP-D3(BJ)": 9.55, "CCSD(T)": 9.46}, "agreement": "They agree on its sign, and span 0.32 eV (3% of ωB97M-V's).", "of_which_eV": {"zero-point": -0.13, "spin–orbit": 0.0}}]}, {"parts": [{"species": "ScHCl", "name": "chlorohydridoscandium", "spins": {"ScHCl": "doublet", "ScHCl⁺": "singlet", "ScHCl⁻": "singlet"}, "in_ωB97M-V_eV": {"adiabatic ionisation energy": 6.95, "adiabatic electron affinity": 1.0}}, {"species": "Cl", "name": "chlorine atom", "spins": {"Cl": "doublet", "Cl⁺": "triplet", "Cl⁻": "singlet"}, "in_ωB97M-V_eV": {"adiabatic ionisation energy": 12.99, "adiabatic electron affinity": 3.59}}], "thresholds": [{"bond dissociation energy at 0 K": "ScHCl2 → ScHCl + Cl", "eV": {"ωB97M-V": 5.17, "PBE0-D3(BJ)": 5.16, "r²SCAN-D4": 5.27, "B2GP-PLYP-D3(BJ)": 5.25, "CCSD(T)": 5.34}, "agreement": "They agree on its sign, and span 0.18 eV (3% of ωB97M-V's).", "of_which_eV": {"zero-point": -0.07, "spin–orbit": -0.04}}, {"dissociative ionisation": "e⁻ + ScHCl2 → ScHCl⁺ + Cl + 2 e⁻", "eV": {"ωB97M-V": 12.11, "PBE0-D3(BJ)": 12.09, "r²SCAN-D4": 12.12, "B2GP-PLYP-D3(BJ)": 12.2, "CCSD(T)": 12.26}, "agreement": "They agree on its sign, and span 0.17 eV (1% of ωB97M-V's).", "of_which_eV": {"zero-point": -0.03, "spin–orbit": -0.04}, "dissociation_energy_of_ScHCl2⁺_into_these_in_ωB97M-V_eV": 2.99}, {"dissociative ionisation": "e⁻ + ScHCl2 → ScHCl + Cl⁺ + 2 e⁻", "eV": {"ωB97M-V": 18.15, "PBE0-D3(BJ)": 18.13, "r²SCAN-D4": 18.29, "B2GP-PLYP-D3(BJ)": 18.14, "CCSD(T)": 18.25}, "agreement": "They agree on its sign, and span 0.16 eV (1% of ωB97M-V's).", "of_which_eV": {"zero-point": -0.07, "spin–orbit": -0.01}, "dissociation_energy_of_ScHCl2⁺_into_these_in_ωB97M-V_eV": 9.03}, {"dissociative attachment": "e⁻ + ScHCl2 → ScHCl⁻ + Cl", "eV": {"ωB97M-V": 4.16, "PBE0-D3(BJ)": 4.11, "r²SCAN-D4": 4.18, "B2GP-PLYP-D3(BJ)": 4.32, "CCSD(T)": 4.21}, "agreement": "They agree on its sign, and span 0.21 eV (5% of ωB97M-V's).", "of_which_eV": {"zero-point": -0.08, "spin–orbit": -0.04}, "dissociation_energy_of_ScHCl2⁻_into_these_in_ωB97M-V_eV": 5.74}, {"dissociative attachment": "e⁻ + ScHCl2 → ScHCl + Cl⁻", "eV": {"ωB97M-V": 1.58, "PBE0-D3(BJ)": 1.64, "r²SCAN-D4": 1.7, "B2GP-PLYP-D3(BJ)": 1.75, "CCSD(T)": 1.82}, "agreement": "They agree on its sign, and span 0.24 eV (15% of ωB97M-V's).", "of_which_eV": {"zero-point": -0.07, "spin–orbit": 0.0}, "dissociation_energy_of_ScHCl2⁻_into_these_in_ωB97M-V_eV": 3.16}, {"ion pair": "e⁻ + ScHCl2 → ScHCl⁺ + Cl⁻ + e⁻", "eV": {"ωB97M-V": 8.53, "PBE0-D3(BJ)": 8.57, "r²SCAN-D4": 8.55, "B2GP-PLYP-D3(BJ)": 8.69, "CCSD(T)": 8.74}, "agreement": "They agree on its sign, and span 0.21 eV (2% of ωB97M-V's).", "of_which_eV": {"zero-point": -0.03, "spin–orbit": 0.0}}]}], "notes": ["In ωB97M-V the lowest dissociative ionisation here is e⁻ + ScHCl2 → ScCl2⁺ + H + 2 e⁻, at 10.14 eV. It's the lowest in the other methods too.", "In ωB97M-V the lowest dissociative attachment here is e⁻ + ScHCl2 → ScCl2⁻ + H, at 1.40 eV. It's the lowest in the other methods too."]}, "structures": [{"species": "ScHCl2", "spin": "singlet", "in_ωB97X-D3(BJ)": {"parts": [{"part": "Sc", "count": 1, "Hirshfeld_charge_e": 0.71}, {"part": "H", "count": 1, "distances_Å": {"Sc–H": 1.792}, "Hirshfeld_charge_e": -0.21}, {"part": "Cl", "count": 2, "distances_Å": {"Sc–Cl": 2.278}, "Hirshfeld_charge_e": -0.25}], "angles_degrees": {"Cl–Sc–Cl": [126], "Cl–Sc–H": [117]}, "zero_point_energy_eV": 0.202, "harmonic_wavenumbers_cm⁻¹": "95 143 399 409 564 1647", "atoms_Å": "Sc 0.000 0.000 0.000; H -0.533 -1.610 -0.578; Cl -0.900 1.817 -1.039; Cl 1.515 0.030 1.701"}}, {"species": "ScHCl2⁺", "spin": "doublet", "⟨S²⟩_in_ωB97M-V": 0.75, "starts_relaxed": {"by the learned potential": 20, "by DFT": 10}, "in_ωB97X-D3(BJ)": {"parts": [{"part": "Sc", "count": 1, "Hirshfeld_charge_e": 0.85, "Hirshfeld_spin": 0.98}, {"part": "H", "count": 1, "distances_Å": {"Sc–H": 2.95}, "Hirshfeld_charge_e": 0.2, "Hirshfeld_spin": 0.0}, {"part": "Cl", "count": 1, "distances_Å": {"Sc–Cl": 2.241}, "Hirshfeld_charge_e": -0.19, "Hirshfeld_spin": 0.0}, {"part": "Cl", "count": 1, "distances_Å": {"Sc–Cl": 2.614}, "Hirshfeld_charge_e": 0.14, "Hirshfeld_spin": 0.01}], "angles_degrees": {"Cl–Sc–Cl": [100], "Cl–Sc–H": [26, 74]}, "zero_point_energy_eV": 0.268, "harmonic_wavenumbers_cm⁻¹": "62 188 241 442 497 2896", "atoms_Å": "Sc 0.000 0.000 0.000; H 2.485 -1.536 0.411; Cl 1.361 1.350 1.162; Cl 1.527 -2.108 -0.241"}}, {"species": "ScHCl2⁻", "spin": "doublet", "⟨S²⟩_in_ωB97M-V": 0.75, "starts_relaxed": {"by the learned potential": 20, "by DFT": 8}, "in_ωB97X-D3(BJ)": {"parts": [{"part": "Sc", "count": 1, "Hirshfeld_charge_e": 0.11, "Hirshfeld_spin": 0.96}, {"part": "H", "count": 1, "distances_Å": {"Sc–H": 1.917}, "Hirshfeld_charge_e": -0.29, "Hirshfeld_spin": 0.01}, {"part": "Cl", "count": 2, "distances_Å": {"Sc–Cl": 2.411}, "Hirshfeld_charge_e": -0.41, "Hirshfeld_spin": 0.02}], "angles_degrees": {"Cl–Sc–Cl": [123], "Cl–Sc–H": [119]}, "zero_point_energy_eV": 0.166, "harmonic_wavenumbers_cm⁻¹": "89 165 305 342 448 1329", "atoms_Å": "Sc 0.000 0.000 0.000; H -0.597 -1.712 -0.623; Cl -0.901 1.982 -1.037; Cl 1.617 0.076 1.787"}}], "notes_on_the_results": {"doubts": ["ωB97M-V is 0.44 eV from CCSD(T) for e⁻ + ScHCl2 → ScCl2 + H⁺ + 2 e⁻, so the main value is unsure.", "In the reference determinant of CCSD(T), ScCl2⁻ is a mixture of spins (⟨S²⟩ is 0.34, against 0.00 for a pure singlet), which makes CCSD(T) less sure.", "In ωB97M-V, ScHCl⁻ is a mixture of spins (⟨S²⟩ is 0.27, against 0.00 for a pure singlet), and no energy is corrected for that."]}, "run_times": ["ωB97X-D3(BJ) relaxations of a neutral species, with its vibrations, and its single points in four functionals and with spin–orbit coupling, and its ions at that structure, its Hartree–Fock orbitals and its dipole in small fields, in PySCF, 5 runs (1 to 4 atoms): 6 to 488 s each on 4 vCPUs (AMD EPYC).", "CCSD(T) in a quadruple-zeta basis, in PySCF, 6 runs (3 to 4 atoms): 49 to 475 s each on 8 vCPUs (AMD EPYC, Intel Xeon).", "search over the ions' shapes, conformers and spins, with the learned potential OrbMol-v2, 3 runs (3 to 4 atoms): 19 to 25 s each on 4 vCPUs (AMD EPYC, Intel Xeon).", "ωB97X-D3(BJ) relaxations of a cation, with its vibrations, and its single points in four functionals and with spin–orbit coupling, in PySCF, 5 runs (1 to 4 atoms): 4 to 335 s each on 4 vCPUs (AMD EPYC).", "ωB97X-D3(BJ) relaxations of an anion, with its vibrations, and its single points in four functionals and with spin–orbit coupling, in PySCF, 5 runs (1 to 4 atoms): 4 to 475 s each on 4 vCPUs (AMD EPYC).", "CCSD(T) in a quadruple-zeta basis, in PySCF, 9 runs (1 to 3 atoms): 4 to 185 s each on 4 vCPUs (AMD EPYC).", "search over shapes, conformers and spins, with the learned potential OrbMol-v2 (3 atoms): 10 s on 4 vCPUs (AMD EPYC)."]}